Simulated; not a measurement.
{"formula": "CaYAuTe3", "space_group": "P2_1/m", "property": "refractive index and optical absorption", "method": {"name": "r²SCAN+rVV10 by independent particles, moved to HSE06's gap, without excitons, local fields, phonons or spin–orbit coupling", "program": "dft", "known_error": "In our tests on 54 crystals with direct gaps over 1.2 eV, it missed the refractive index measured below the gap by 3% on average, while Abbe numbers were about a quarter too high, and absorption near the edge was often only half the measured."}, "notes": ["If p, d or f levels of Au and Te form a band edge, spin–orbit coupling mixes them, which can brighten a weak or forbidden transition, though not one that parity forbids, and can shrink the spread between polarisations.", "The remaining notes are on the crystal's structure and ground state.", "Without spin–orbit coupling, a narrow gap in r²SCAN+rVV10 of a compound of Sb, Te, Hg or Tl can be too wide as well as too narrow."], "caution": "Some of these results are doubtful; see the notes after them.", "structure": {"cell": {"a": 8.352, "b": 4.255, "c": 10.148, "beta": 103.1}, "sites": [["Ca", "2e", 0.209, 0.25, 0.2808], ["Y", "2e", 0.6814, 0.25, 0.1737], ["Au", "2e", 0.0927, 0.25, 0.586], ["Te", "2e", 0.0659, 0.25, 0.8524], ["Te", "2e", 0.5881, 0.25, 0.8557], ["Te", "2e", 0.7128, 0.25, 0.4776]], "relaxed_in": "r²SCAN+rVV10", "starting_structure": "a calculated one from the Open Quantum Materials Database"}, "values": {"refractive_index_at_long_wavelengths": 3.1, "electronic_permittivity": 9.61, "refractive_index_at_589_nm": 3.62, "refractive_index_at_589_nm_by_polarisation": {"nearly perpendicular to the ab plane": 3.46, "along b": 3.49, "at 7° from a": 3.9}, "birefringence_at_long_wavelengths": 0.186, "birefringence_at_589_nm": 0.439, "abbe_number": null, "onset_of_direct_absorption_at_1_per_μm_eV": 0.89, "onset_above_band_gap_eV": 0.11, "onset_of_direct_absorption_at_10_per_μm_eV": 2.33, "direct_absorption_at_589_nm_per_μm": 5.8, "efficiency_of_an_ideal_solar_cell_0.5_μm_thick_by_direct_absorption_percent": 19.5}, "ground_state": {"method": "r²SCAN+rVV10", "program": "dft", "energy_above_hull_meV_per_atom": 32, "magnetic_order": "none"}, "notes_on_the_results": {"notes": ["Every transition is moved up by 0.38 eV, which makes the least direct gap 0.88 eV, as in HSE06. The band gap in HSE06 is 0.77 eV, and without phonons nothing is absorbed between the two.", "The transition across r²SCAN+rVV10's least direct gap, at Γ, is weak: its Kane energy 2|p|²/m is 0.94 eV, as a mean over polarisations. The first transition at that point whose mean Kane energy is 1 eV or more lies 1.30 eV higher.", "Some polarisation reaches 1 per μm at 0.88 eV, and at 2.00 eV all of them do, a spread of 1.12 eV. The first polarisation lies along b and the last along c, 90° apart.", "Up to 8 eV, the mean ε₂, smoothed, has peaks of 0.83 at 1.0 eV and 13 at 3.3 eV.", "Light of 589 nm lies above the direct gap, so the index there is the real part of a complex one, which we haven't tested and which can change fast with the wavelength. The mean index rises by 0.4332 from 656 to 486 nm, for an Abbe number of 6.1, which doesn't count, since the crystal absorbs at or near those wavelengths.", "Sunlight (AM1.5G) offers 56.1 mA/cm² above the band gap of 0.77 eV, of which a film 500 nm thick on a mirror, with no reflection at its front, absorbs 43.5 by direct transitions. With only the radiative loss of a perfect absorber with that gap, a film's efficiency would be 19.5%.", "Spin–orbit coupling, which is left out, narrows the least direct gap by 0.10 eV, and may move the onsets by as much.", "The onsets share the error of HSE06's gap. In our tests on 27 semiconductors to which it gave under 1 eV, HSE06 missed the measured gap by 0.2 eV on average."]}, "run_times": {"this_property": ["HSE06 single point with band energies (12 atoms, 48 k-points, bands at 2 k-points): 52 s on 16 vCPUs (AMD EPYC).", "r²SCAN+rVV10 single point with independent-particle optics, 2 runs (12 atoms, 96 k-points): 20 s (1 k-point for the optics, 40 empty bands) and 5.6 min (83 empty bands) on 16 vCPUs (AMD EPYC).", "Together these used 1.8 vCPU-hours."]}}